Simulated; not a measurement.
{"formula": "LaYRh4Sn2", "space_group": "P-6m2", "property": "electric field gradients and quadrupole couplings", "method": {"name": "r²SCAN", "program": "dft", "known_error": "In our tests on 74 crystals, 83 quadrupole couplings of various elements lay typically 10% from the measured ones, and within 25% four times in five, though small ones can be far off."}, "notes": ["The gradients are for atoms at rest. Vzz is the tensor's principal value of largest size. A coupling is the size of eQVzz/h, for the isotope's tabulated quadrupole moment Q (Stone, IAEA, INDC(NDS)-0833, 2021). A site's number counts its element's sites in the structure's order.", "Spin–orbit coupling is left out, which can move the gradients at and beside Sn. In our tests it moved some heavy elements' by next to nothing, and Bi's in Bi₂Se₃ by over half."], "caution": "Some of these results are doubtful; see the notes after them.", "structure": {"cell": {"a": 4.476, "c": 9.301}, "sites": [["La", "1a", 0, 0, 0], ["Y", "1d", "1/3", "2/3", 0.5], ["Rh", "2g", 0, 0, 0.3367], ["Rh", "2h", "1/3", "2/3", 0.1802], ["Sn", "2i", "2/3", "1/3", 0.2627]], "relaxed_in": "r²SCAN", "starting_structure": "a calculated one from the Open Quantum Materials Database"}, "values": {"sites": {"La": {"Vzz_1e21_V_per_m2": -13.0, "asymmetry": 0.0, "Vzz_axis": "along c (towards a neighbouring Rh)", "isotope": "139La", "quadrupole_coupling_size_MHz": 64.8, "highest_NQR_line_MHz": 13.9}, "Y": {"Vzz_1e21_V_per_m2": -5.63, "asymmetry": 0.0}, "Rh1": {"Vzz_1e21_V_per_m2": -2.52, "asymmetry": 0.0}, "Rh2": {"Vzz_1e21_V_per_m2": 2.97, "asymmetry": 0.0}, "Sn": {"Vzz_1e21_V_per_m2": 14.5, "asymmetry": 0.0}}}, "ground_state": {"method": "r²SCAN", "program": "dft", "energy_above_hull_meV_per_atom": 40, "magnetic_order": "none"}, "notes_on_the_results": {"notes": ["At Y, Rh1, Rh2 and Sn, a coarser mesh of k-points may change the gradient by up to a quarter, or by 0.04 × 10²¹ V/m² where it is small."]}, "run_times": {"this_property": ["r²SCAN single point with electric field gradients (8 atoms, 2,916 k-points): 20 s on 16 vCPUs (AMD EPYC).", "r²SCAN single point with electric field gradients (8 atoms, 1,372 k-points): 41 s on 4 vCPUs (AMD EPYC).", "Together these used 8.1 vCPU-minutes."]}}